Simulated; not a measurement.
{"formula": "Cs3VO(CO3)(O2)2", "space_group": "Cm", "property": "band gap under pressure", "method": {"name": "r²SCAN, from cells of slightly less and more volume with the shape and atoms relaxed, at 0 K", "program": "dft", "known_error": "In our tests of r²SCAN on nine mostly stiff crystals without moments, the gap's dE/d ln V was on average 1.0 eV from the measured one and its dE/dP 7 meV per GPa, though a soft crystal's error per GPa can be many times that."}, "notes": ["The remaining notes are on the crystal's structure and ground state.", "In a chromate or an alkali metal's vanadate, the gap in r²SCAN can be too wide, as four were by 15 to 23% in our tests."], "caution": "Some of these results are doubtful; see the notes after them.", "values": {"gap_slope_with_pressure_meV_per_GPa": 25.2, "gap_slope_with_log_volume_eV": -0.64, "least_direct_gap_slope_with_log_volume_eV": -0.73, "hydrostatic_bulk_modulus_GPa": 25.4}, "structure": {"cell": {"a": 9.45, "b": 10.113, "c": 6.18, "beta": 123.3}, "sites": [["Cs", "2a", 0, 0, 0], ["Cs", "4b", 0.0321, 0.2808, 0.5468], ["V", "2a", 0.4038, 0, 0.9144], ["C", "2a", 0.7264, 0, 0.2418], ["O", "2a", 0.3001, 0, 0.6001], ["O", "2a", 0.634, 0, 0.3353], ["O", "2a", 0.6404, 0, 0.9857], ["O", "2a", 0.8855, 0, 0.3765], ["O", "4b", 0.2978, 0.127, -0.003], ["O", "4b", 0.4258, 0.1896, 0.9728]], "relaxed_in": "r²SCAN", "starting_structure": "a measured one from the Crystallography Open Database"}, "ground_state": {"method": "r²SCAN", "program": "dft", "energy_above_hull_meV_per_atom": 48, "band_gap_eV": 2.64, "magnetic_order": "none"}, "notes_on_the_results": {"notes": ["With 2% less and more volume (steps of 0.02 in ln V), and the shape and atoms relaxed, the pressure changes by +0.54 and −0.48 GPa, which is a bulk modulus of 25.4 GPa. Each 1% of volume changes a by 0.47%, b by 0.32% and c by 0.26%, and the angles too.", "The r²SCAN gap changes by +14 meV when squeezed and by −12 meV when stretched, so dE/d ln V is −0.64 eV and dE/dP is 25.2 meV per GPa.", "The least direct gap changes by +15 meV when squeezed and by −14 meV when stretched, so its dE/d ln V is −0.73 eV and its dE/dP is 28.7 meV per GPa.", "A slope of under 1 eV in the volume is within the method's error, so even its sign is unsure."]}, "run_times": {"this_property": ["r²SCAN relaxation in a fixed cell, 9 runs (13 atoms, 150 k-points): from 10 s (1 step) to 40 s (6 steps) on 16 vCPUs (AMD EPYC), summing to 3.6 min.", "r²SCAN single point with band energies, 2 runs (13 atoms, bands at 60 k-points): 9 s (45 k-points) and 15 s (36 k-points) on 16 vCPUs (AMD EPYC).", "r²SCAN single point with band energies (13 atoms, 36 k-points, bands at 60 k-points): 22 s on 4 vCPUs (AMD EPYC).", "Together these used 65 vCPU-minutes."]}}